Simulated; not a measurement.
{"formula": "SrMn(CO3)2", "space_group": "R-3", "property": "refractive index and optical absorption", "method": {"name": "r²SCAN+U by independent particles, moved to HSE06's gap, without excitons, local fields, phonons or spin–orbit coupling", "program": "dft", "known_error": "We have no test on magnets, and in our tests on 54 other crystals with direct gaps over 1.2 eV, it missed the refractive index measured below the gap by 3% on average."}, "notes": ["In a magnet one shift for all transitions is crude, and those within an ion's own shell, which colour many such crystals, are missing.", "The onsets share the error of HSE06's gap. We have no test on such salts of divalent manganese, and in our tests on ten ionic halides without moments, to which it gave 4 to 6 eV, HSE06 was 1.1 to 2.6 eV narrower than the measured band gap.", "The remaining notes are on the crystal's structure and ground state.", "In our tests on oxides of divalent Mn or Ni, the gap in r²SCAN with a U was mostly too narrow, by up to 1.8 eV.", "r²SCAN+U can choose the wrong magnetic order, or give one to a crystal that really has none."], "caution": "Some of these results are doubtful; see the notes after them.", "structure": {"cell": {"a": 4.991, "c": 16.884}, "sites": [["Sr", "3a", 0, 0, 0], ["Mn", "3b", 0, 0, 0.5], ["C", "6c", 0, 0, 0.2423], ["O", "18f", 0.0448, 0.2771, 0.2436]], "relaxed_in": "r²SCAN+U (U = 1.7 eV on Mn)", "starting_structure": "a calculated one from the Alexandria database"}, "values": {"refractive_index_at_long_wavelengths": 1.67, "electronic_permittivity": 2.8, "refractive_index_at_589_nm": 1.69, "refractive_index_at_589_nm_by_polarisation": {"across c": 1.75, "along c": 1.56}, "birefringence_at_long_wavelengths": 0.177, "birefringence_at_589_nm": 0.188, "abbe_number": 54, "onset_of_direct_absorption_at_1_per_μm_eV": 5.66, "onset_above_band_gap_eV": 0.21, "onset_of_direct_absorption_at_10_per_μm_eV": 5.96, "direct_absorption_at_589_nm_per_μm": 0, "efficiency_of_an_ideal_solar_cell_0.5_μm_thick_by_direct_absorption_percent": 0.0}, "ground_state": {"method": "r²SCAN+U", "program": "dft", "energy_above_hull_meV_per_atom": 19, "magnetic_order": "antiferromagnetic"}, "notes_on_the_results": {"notes": ["Every transition is moved up by 1.06 eV, which makes the least direct gap 5.45 eV, as in HSE06. That is also its band gap.", "The transition across r²SCAN+U's least direct gap is forbidden or nearly so: its Kane energy 2|p|²/m is under 0.01 eV. The first transition at that point whose mean Kane energy is 1 eV or more lies 2.32 eV higher.", "Some polarisation reaches 1 per μm at 5.63 eV, and at 5.91 eV all of them do, a spread of 0.29 eV. By axis, it is first reached at 5.63 eV across c and 5.91 eV along c.", "Up to 12 eV, the mean ε₂, smoothed, has peaks of 0.80 at 6.1 eV, 3.6 at 8.7 eV and 2.2 at 10.8 eV.", "The order of its spins splits polarisations that the given structure makes alike, so the spread of the onsets is unsure, and the birefringence may owe something to that order."]}, "run_times": {"this_property": ["HSE06 single point with band energies (20 atoms, 24 k-points, bands at 5 k-points, spin-polarised): 44 s on 16 vCPUs (AMD EPYC).", "r²SCAN+U single point with independent-particle optics, 2 runs (20 atoms, 200 k-points, spin-polarised): 40 s (1 k-point for the optics, 53 empty bands) and 44 min (75 empty bands) on 16 vCPUs (AMD EPYC).", "Together these used 12 vCPU-hours."]}}